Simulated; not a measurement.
{"series": "Exchange of hydroxide, oxide or water for Cl⁻, and a proton, to give Ti(IV) with 2 × chloride, at a net charge of q", "what_changes": "the net charge q, by protons", "about": "These values are gathered from the members' own records, and the series may have further members that aren't given here. A pair of members is compared in the methods that have both. The methods disagree on it if two put it in opposite orders, each by more than any stated margin, and it's otherwise too close to tell if one is within that margin. Signs are counted likewise. A percentage is null where the mean size is within the margin. Agreement between methods doesn't show that they're right.", "quantities": [{"quantity": "log₁₀ K of exchange, with 12 outer waters", "methods_and_checks": ["Single points in def2-TZVPD and SMD water, with any CCSD(T) in a local approximation (DLPNO) and near its basis limit, on B3LYP-D4's structures and vibrations of the lowest forms that a learned potential proposed, at 25 °C. Any CCSD(T) has ωB97M-V's outer waters. All methods share their arrangements, which scatter by about 6 kJ/mol a solute, so small differences between members may be chance. We found too few measured constants of this sort to check it. As a rough guide, this is the check of our binding constants. Against 553 binding constants that were measured, or follow from measured constants, ωB97M-V's values with 12 outer waters were 2.5 powers of ten off on average (50% of their mean size), with a mean error of +1.8.", {"for": ["q = +2", "q = 0"], "about": "The local approximation can err more for a metal's oxo ions than for other species. On seven such reactions it was within 0.04 eV of canonical CCSD(T) for four, and off by 1.0, 2.2 and 2.3 powers of ten for the rest, the last being for HMnO₄'s pKa with no outer waters, which it puts at −2.0 against the canonical −4.3 (about 50% off)."}], "members": [{"member": "q = +2", "note": "[TiCl(OH)(H₂O)₄]²⁺ + Cl⁻ + H⁺ ⇌ [TiCl₂(H₂O)₄]²⁺ + H₂O.", "ωB97M-V": -13.2, "PBE0-D3(BJ)": -11.5, "r²SCAN-D4": -12.4, "CCSD(T)": -9.5}, {"member": "q = 0", "note": "[TiCl(OH)₃(H₂O)₂] + Cl⁻ + H⁺ ⇌ [TiOCl₂(H₂O)₃] + H₂O. Its record lists a doubt.", "ωB97M-V": 2.5, "PBE0-D3(BJ)": 1.0, "r²SCAN-D4": -0.4}, {"member": "q = −2", "note": "[TiO₂Cl(OH)]²⁻ + Cl⁻ + H₂O + H⁺ ⇌ [TiOCl₂(OH)₂(H₂O)]²⁻. Its record lists a doubt.", "ωB97M-V": 8.1, "PBE0-D3(BJ)": 2.8, "r²SCAN-D4": 3.7}]}, {"quantity": "log₁₀ K of exchange, with no outer waters", "methods_and_checks": ["Single points in def2-TZVPD and SMD water, with any CCSD(T) in a local approximation (DLPNO) and near its basis limit, on B3LYP-D4's structures and vibrations of the lowest forms that a learned potential proposed, at 25 °C. Each species' form was chosen by ωB97M-V, allowing for outer waters, and so needn't be its lowest without them, or in another method. We found too few measured constants of this sort to check it. As a rough guide, this is the check of our binding constants. Against 553 binding constants that were measured, or follow from measured constants, ωB97M-V's values with no outer waters were 9.3 powers of ten off on average (185% of their mean size), with a mean error of +9.3.", "The local approximation can err more for a metal's oxo ions than for other species. On seven such reactions it was within 0.04 eV of canonical CCSD(T) for four, and off by 1.0, 2.2 and 2.3 powers of ten for the rest, the last being for HMnO₄'s pKa with no outer waters, which it puts at −2.0 against the canonical −4.3 (about 50% off)."], "members": [{"member": "q = +2", "note": "[TiCl(OH)(H₂O)₄]²⁺ + Cl⁻ + H⁺ ⇌ [TiCl₂(H₂O)₄]²⁺ + H₂O.", "ωB97M-V": -7.3, "PBE0-D3(BJ)": -2.7, "r²SCAN-D4": -3.5, "LC-ωPBE-D3(BJ)": -4.8, "CCSD(T)": -2.0}, {"member": "q = 0", "note": "[TiCl(OH)₃(H₂O)₂] + Cl⁻ + H⁺ ⇌ [TiOCl₂(H₂O)₃] + H₂O. Its record lists a doubt.", "ωB97M-V": 4.6, "PBE0-D3(BJ)": 7.3, "r²SCAN-D4": 5.2, "LC-ωPBE-D3(BJ)": 8.8}, {"member": "q = −2", "note": "[TiO₂Cl(OH)]²⁻ + Cl⁻ + H⁺ ⇌ [TiOCl₂(OH)₂]²⁻. Its record lists a doubt.", "ωB97M-V": 16.1, "PBE0-D3(BJ)": 18.2, "r²SCAN-D4": 17.5, "LC-ωPBE-D3(BJ)": 18.6, "CCSD(T)": 19.0}]}, {"quantity": "the product's shortest bond from the centre to that ligand, in Å", "methods_and_checks": ["B3LYP-D4 in C-PCM water, with no outer waters. Each species' form was chosen by ωB97M-V, allowing for outer waters, and so needn't be its lowest without them, or in another method."], "members": [{"member": "q = +2", "note": "In [TiCl₂(H₂O)₄]²⁺.", "B3LYP-D4": 2.21}, {"member": "q = 0", "note": "In [TiOCl₂(H₂O)₃].", "B3LYP-D4": 2.342}, {"member": "q = −2", "note": "In [TiOCl₂(OH)₂]²⁻.", "B3LYP-D4": 2.433}]}]}